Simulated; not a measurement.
{"formula": "NaC6O2Br4", "space_group": "P2_1/c", "property": "band gap", "method": {"name": "HSE06, without phonons or spin–orbit coupling", "program": "dft", "known_error": "We have no test on such magnets, and in our tests on 44 magnetic insulators of 3d metals HSE06 missed the measured gap by 0.7 eV on average."}, "notes": ["Whether the gap is direct is judged in the zone of the magnetic cell, which is twice as large as the crystal's primitive cell and folds its bands.", "The remaining notes are on the crystal's structure and ground state.", "r²SCAN+rVV10 can choose the wrong magnetic order, or give one to a crystal that really has none."], "structure": {"cell": {"a": 8.131, "b": 3.673, "c": 16.388, "beta": 111.8}, "sites": [["Na", "2a", 0, 0, 0], ["C", "4e", 0.3118, 0.0057, 0.4835], ["C", "4e", 0.3796, 0.6337, 0.9194], ["C", "4e", 0.4429, 0.1415, 0.5646], ["O", "4e", 0.1492, 0.0063, 0.4699], ["Br", "4e", 0.2072, 0.706, 0.3131], ["Br", "4e", 0.3537, 0.183, 0.1479]], "relaxed_in": "r²SCAN+rVV10", "starting_structure": "a measured one from the Crystallography Open Database"}, "values": {"band_gap_eV": 1.33, "gap_type": "direct", "least_direct_gap_eV": 1.33, "sizes_of_the_largest_moments_within_atomic_spheres_μB": {"O": 0.11}}, "ground_state": {"method": "r²SCAN+rVV10", "program": "dft", "energy_above_hull_meV_per_atom": 324, "band_gap_eV": 0.58, "magnetic_order": "antiferromagnetic"}, "run_times": {"this_property": ["HSE06 single point with band energies (52 atoms, 9 k-points, bands at 8 k-points, spin-polarised): 2.1 min on 32 vCPUs (AMD EPYC)."]}}